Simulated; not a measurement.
{"material": "amorphous Hf₆₇Zr₃₃ oxynitride with 14% N", "nominal_atomic_percent": {"Hf": 23.35, "N": 9.12, "O": 56.03, "Zr": 11.5}, "how_its_cells_were_made": "The learned potential PET-MAD-S 1.6 cooled 6 melts of about 100 atoms (starting temperature 4400 to 4500 K) at 97 to 880 K/ps, with its pressure corrected to DFT's, to 45% of their starting temperature, and then to 300 K in a few ps. VASP, in r²SCAN+rVV10 without spin, then relaxed each glass's atoms and volume at 0 K. Springs kept the hot anions from pairing. So fast a quench leaves more disorder than a real glass has, and the composition may really crystallise or unmix.", "cells": 6, "density": {"method": "The volume that VASP's r²SCAN+rVV10 gave after the learned potential's quench.", "known_error": "It was 4% from the measured density (root mean square) in 45 oxide glasses and dense films.", "g_per_cm3": 8.31}, "thermal_conductivity": {"method": "Calculated by the harmonic theory of Allen and Feldman, in r²SCAN+rVV10 without spin, by our plane-wave PAW DFT code. That relaxed each cell's atoms again at its volume, to 0.003 eV/Å, and found its force constants by perturbation theory, at 500 eV and Γ. They were interpolated to 4×4×4 wavevectors, with the long-ranged forces of the Born charges. A mode's diffusivity sums its couplings to the others by the heat flux, and we gave that sum's delta function a Gaussian's standard deviation of 1.1 to 1.2 meV, which is four spacings of the lower half of the modes. The modes have Bose–Einstein statistics, and the structure is frozen at every temperature. Anharmonicity, the long free paths of sound waves, any electrons' heat and a film's interfaces are left out.", "known_error": "It usually reads low, and it failed its check on films. For about 55 bulk oxide glasses at room temperature, it gave a median 0.8 of the measured value, and 0.65 to 1.1 for eight in ten. About a quarter of those were measured as diffusivities, which we multiplied by our own heat capacities. For 19 oxide and nitride films the median was 0.8 too, but that range was 0.5 to 1.6, and it predicted the changes between one laboratory's films no better than assuming none. In–Zn and In–Ga–Zn oxides read 0.45 to 0.75, and no oxide of Hf or Zr could be checked. Other temperatures are nearly unchecked, and the cold values can be much lower still, as Si₃N₄'s was at 100 K.", "numerical_tests": "In tests on three to fourteen oxide cells each, other k-points, a higher cutoff or HSE06 moved the value at 300 K by under 2%. Twice the atoms moved Al₂O₃'s by 2%, and SiO₂'s by −1 ± 8%. VASP's force constants, with our own sum, agreed within 3% in two cells.", "cautions": ["Some of these results are doubtful; see the notes after them."], "at_300_k_w_per_m_k": 0.867, "its_standard_error_over_the_cells": 0.02, "by_cell_at_300_k_w_per_m_k": {"1": 0.85, "2": 0.801, "3": 0.862, "4": 0.869, "5": 0.915, "6": 0.907}, "thermal_diffusivity_at_300_k_mm2_per_s": 0.344, "by_temperature_w_per_m_k": {"100 K": 0.417, "150 K": 0.585, "200 K": 0.711, "250 K": 0.802, "300 K": 0.867, "400 K": 0.948, "500 K": 0.993, "600 K": 1.02}, "notes_on_the_results": {"cautions": ["In cell 6, the Bragg reflections are near or over our limit for a glass, so there may be some crystalline order."]}}, "minimum_thermal_conductivity": {"method": "Cahill and Pohl's formula, for comparison, with the speeds of sound from Voigt's averages of VASP's r²SCAN+rVV10 elastic constants. For those a learned potential proposed how the ions follow a strain.", "known_error": "For about 75 oxides and nitrides, the value at 300 K was a median 1.0 times the measured one, and 0.7 to 1.6 for eight in ten. Such cells' Young's moduli average about a fifth under the measured ones, so the speeds are probably a tenth low.", "longitudinal_and_transverse_speeds_km_per_s": [5.13, 2.69], "at_300_k_w_per_m_k": 0.97, "at_high_temperature_w_per_m_k": 1.1}, "thermodynamics": {"method": "Our harmonic sums over the same r²SCAN+rVV10 modes of our DFT code, at constant volume.", "known_error": "They weren't checked against measurements. They leave out anharmonicity, expansion, the glass transition and the configurational entropy.", "heat_capacity_j_per_g_k": {"100 K": 0.125, "150 K": 0.189, "200 K": 0.239, "250 K": 0.276, "300 K": 0.303, "400 K": 0.338, "500 K": 0.357, "600 K": 0.369}, "vibrational_entropy_at_300_k_j_per_k_and_mole_of_atoms": 19.9, "zero_point_energy_mev_per_atom": 67.8}, "vibrations": {"method": "Our sums over the same harmonic r²SCAN+rVV10 modes and Allen–Feldman diffusivities of our DFT code, with the cells pooled. A participation ratio is 1 where all atoms share a mode's energy equally.", "known_error": "They weren't checked against measurements. In four cells of various glasses, VASP's wavenumbers agreed within about 5 cm⁻¹ (root mean square). So small a cell describes the lowest band poorly, and overstates a localised mode's participation ratio.", "columns": ["per cent of the modes", "their mean diffusivity in mm²/s", "per cent of the conductivity at 300 K", "their mean participation ratio at Γ", "per cent of the infrared intensity at Γ, by the Born charges of every cell"], "by_wavenumber_per_cm": {"0 to 50": [1.6, 0.894, 5.4, 0.17, 0.1], "50 to 100": [7.4, 0.477, 13.4, 0.23, 0.6], "100 to 150": [10.2, 0.392, 14.9, 0.26, 1.5], "150 to 200": [8.9, 0.367, 11.8, 0.32, 3.1], "200 to 250": [8.2, 0.297, 8.5, 0.36, 6.4], "250 to 300": [7.6, 0.277, 7.0, 0.36, 11.6], "300 to 350": [6.9, 0.301, 6.5, 0.35, 15.5], "350 to 400": [6.9, 0.321, 6.5, 0.35, 15.3], "400 to 450": [7.2, 0.332, 6.6, 0.35, 13.0], "450 to 500": [7.1, 0.314, 5.7, 0.33, 10.0], "500 to 550": [6.5, 0.289, 4.4, 0.31, 7.4], "550 to 600": [5.7, 0.272, 3.3, 0.29, 5.7], "600 to 650": [4.0, 0.27, 2.0, 0.26, 3.6], "650 to 700": [3.6, 0.285, 1.7, 0.27, 1.9], "700 to 750": [3.6, 0.263, 1.5, 0.23, 1.8], "750 to 800": [2.6, 0.162, 0.6, 0.15, 1.0], "800 to 850": [1.5, 0.08, 0.1, 0.07, 1.0], "850 to 900": [0.2, 0.059, 0.0, 0.04, 0.3], "900 to 950": [0.1, 0.043, 0.0, 0.02, 0.2], "950 to 1000": [0.1, 0.011, 0.0, 0.02, 0.1]}}, "dielectric_response": {"method": "Perturbation theory in r²SCAN+rVV10 by our DFT code, on a shifted 2×2×2 mesh, with the ions' part from the harmonic modes at Γ. One soft mode can dominate that part in a cell, so these are medians over every cell.", "known_error": "These weren't themselves checked against measurements. In 356 oxide cells both constants were a median 2% above those of a method in VASP, whose static constant erred by about 25% against measured oxides. That one was 1.6 to 1.8 times too high for five of nine films with much La or Zr, and only 0.4 to 0.6 of the four highest measured constants, those of Nb₂O₅, SrTa₂O₆, LaLuO₃ and a bismuth borate.", "electronic_dielectric_constant": 4.93, "static_dielectric_constant": 21.5, "mean_born_charges_e": {"Hf": 4.99, "N": -3.17, "O": -2.61, "Zr": 5.08}}, "notes_on_the_results": {"remarks": ["3 of the 6 melts showed Bragg peaks at first, and ended amorphous only when cooled again, faster."]}, "run_times": ["r²SCAN+rVV10 relaxation, perturbation theory with a field and Allen–Feldman sums in our DFT code, 6 runs (95 to 103 atoms): 495 to 896 s each on 16 vCPUs (AMD EPYC)."]}